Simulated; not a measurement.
{"formula": "Cs2LiCaBr5", "space_group": "Cmc2_1", "property": "spin–orbit splittings at the band edges", "method": {"name": "r²SCAN with spin–orbit coupling", "program": "dft", "known_error": "In our tests on 11 semiconductors with no atom heavier than tellurium, r²SCAN's split-off energies were typically 5% under the measured ones (in Carrier and Wei, arXiv:cond-mat/0403409), while its gaps are usually too narrow, and its spin splittings have had only one test against measurement (Sakano et al., arXiv:1205.3005)."}, "notes": ["The bands, and so the gap, were made self-consistent with spin–orbit coupling, with no atom moved.", "Coordinates of k are in the reciprocal axes of the conventional cell.", "The remaining notes are on the crystal's structure and ground state.", "The gap of a halide in r²SCAN+rVV10 is typically 25 to 35% too narrow, by our tests."], "structure": {"cell": {"a": 4.429, "b": 20.449, "c": 14.172}, "sites": [["Cs", "4a", 0, 0.1076, 0], ["Cs", "4a", 0, 0.1284, 0.3779], ["Li", "4a", 0, 0.4361, 0.2361], ["Ca", "4a", 0, 0.2079, 0.669], ["Br", "4a", 0, 0.0665, 0.6439], ["Br", "4a", 0, 0.2837, 0.0349], ["Br", "4a", 0, 0.3119, 0.3047], ["Br", "4a", 0, 0.3447, 0.6859], ["Br", "4a", 0, 0.4972, 0.383]], "relaxed_in": "r²SCAN+rVV10", "starting_structure": "a calculated one from the Alexandria database"}, "values": {"r²SCAN_gap_without_the_coupling_eV": 4.93, "r²SCAN_gap_with_the_coupling_eV": 4.82, "valence_top_at": "Γ", "conduction_bottom_at": "zone-boundary point k = (0, 1, 0)", "valence_spin_splitting_meV": 0, "valence_spin_splitting_coefficient_α_eV_Å": "under 0.05", "conduction_spin_splitting_meV": 0, "conduction_spin_splitting_coefficient_α_eV_Å": "under 0.05"}, "ground_state": {"method": "r²SCAN+rVV10", "program": "dft", "energy_above_hull_meV_per_atom": 24, "magnetic_order": "none"}, "notes_on_the_results": {"notes": ["Without the coupling, neither edge is a threefold level that lies clear of the other bands, so no split-off energy is given.", "Spins at the valence edge: the band's two branches lie within 1 meV of each other. Near Γ they have no splitting that is linear in k, or one with a coefficient under 0.05 eV Å. The fit gives about 0.017, which is too small to be resolved here.", "Spins at the conduction edge: the band's two branches lie within 1 meV of each other. Near the zone-boundary point k = (0, 1, 0) they have no splitting that is linear in k, or one with a coefficient under 0.05 eV Å."]}, "run_times": {"this_property": ["r²SCAN single point (18 atoms, 20 k-points): 30 s on 4 vCPUs (Intel Xeon).", "r²SCAN single point (18 atoms, 81 k-points): 15 s on 16 vCPUs (Intel Xeon).", "r²SCAN single point with band energies (18 atoms, 20 k-points, bands at 27 k-points): 17 s on 16 vCPUs (Intel Xeon).", "r²SCAN single point with band energies (18 atoms, 20 k-points, bands at 10 k-points): 28 s on 4 vCPUs (Intel Xeon).", "r²SCAN+SOC single point with band energies (18 atoms, 20 k-points, with a search for the band edges over many further k-points): 2.6 min on 16 vCPUs (Intel Xeon).", "Together these used 53 vCPU-minutes."]}}